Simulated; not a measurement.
{"formula": "CuS", "space_group": "F-43m", "property": "Bader charges", "method": {"name": "r²SCAN, with Bader's analysis of the density", "program": "our DFT code", "known_error": "In our tests on over 100 crystals, our DFT code's and VASP's mean charges of an element differed by 0.01 e in the median, and by about 0.3 e at most, in perchlorates, where our DFT code's match a calculation with all the electrons."}, "notes": ["A Bader charge is not an oxidation state: in a salt it's usually smaller, and in an alloy it also counts how the atoms share the space.", "Our own script averages the atoms' charges, and gives any maximum of the density on a bond between two like atoms of a non-metal or metalloid to those atoms.", "Electrons between the atoms, as in an electride, count as an atom's unless the density has a maximum there."], "caution": "The crystal's structure or ground state is in some doubt; see the notes after the results.", "structure": {"cell": {"a": 5.165}, "sites": [["Cu", "4a", 0, 0, 0], ["S", "4c", 0.25, 0.25, 0.25]], "relaxed_in": "r²SCAN", "starting_structure": "a calculated one from the Materials Project"}, "values": {"mean_charges_e": {"Cu": 0.66, "S": -0.66}, "mean_basin_volumes_Å3": {"Cu": 12.5, "S": 21.9}}, "ground_state": {"method": "r²SCAN", "program": "our DFT code", "energy_above_hull_meV_per_atom": 15, "magnetic_order": "none"}, "notes_on_the_results": {"notes": ["The remaining notes are on the crystal's structure and ground state.", "The crystal lies 15 meV per atom above another structure of this formula, one from our own calculations in space group R-3m.", "Another structure of this formula, a measured one (COD 9009723) in space group P6_3/mmc, lies 7 meV per atom below the crystal."]}, "run_times": {"this_property": ["Our DFT code, r²SCAN single point with Bader charges (2 atoms, 18×18×18 k-mesh): 7 s on 4 vCPUs (Intel Xeon)."]}}